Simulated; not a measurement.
{"series": "one of the bonds at site 89 in a stack of SiO₂ on Si(001) (model 3), and in stacks of the same bonding, by the channel's share of Ge", "what_changes": "the channel's share of Ge", "about": "These values are gathered from the members' own records, and the series may have further members that aren't given here. A pair of members is compared in the methods that have both. The methods disagree on it if two put it in opposite orders, each by more than any stated margin, and it's otherwise too close to tell if one is within that margin. Signs are counted likewise. A percentage is null where the mean size is within the margin. Agreement between methods doesn't show that they're right.", "quantities": [{"quantity": "the level +2/+1, in eV over the valence edge that each member names", "methods_and_checks": [{"for": ["0%: one of the stack's own Si–Si bonds, 1.6 Å into the Si from interface 1, Si(001) under SiO₂ (at Si89), from the valence edge of Si"], "about": "Plane-wave PAW DFT, with waves that fade out about a cutoff of 510 eV and end at 561, the one k-point (¼, ¼, ¼) and 0.01 eV of Gaussian smearing. The meta-GGA r²SCAN and the screened hybrid HSE06 each relaxed all the atoms, at a fixed lattice. Each cell is a periodic stack of 200 to 350 atoms or so, and a charge's images are corrected for in a model of layered dielectrics. Each charge has the lowest form that a search found near that site with the charge kept at the defect. Where a level lies outside the stack's gap, one of its charges is only metastable, and may lie several eV over a form that gives its carrier to the bands. A layer's band edges are calculated apart, in the same functional on a k-mesh, and lined up by the potential at its inner atoms. They are the bulk material's, and lack a thin layer's confinement, though a monolayer's are those of the lone sheet. A crystal's have r²SCAN's shift from spin–orbit coupling, which nothing else has, and a glass's lie in the tails of its bands. Against 10 measured levels of dangling bonds at Si and SiC under SiO₂, HSE06 was 0.58 eV off on average (28% of the gap). That failed our check, as it did no better between like cases than predicting no change. On Si its +1/0 levels were on average 0.31 eV too low (28%), and its 0/−1 levels 0.13 eV too high (12%). On SiC those of a C adatom over a second-layer C, which may not be the measured centre, were 2.01 eV too high (62%). Against 46 measured levels of main-group defects in bulk crystals, placed in the middle of such stacks' channels, HSE06 gave a value for 43, and was 0.13 eV off on average (7% of the gap). That missed our marks, but beat predicting no change between like cases. Against 24 measured levels of transition metals placed likewise, HSE06 was 0.18 eV off on average (13% of the gap). That passed our check. Against 9 measured levels in insulators, which are less surely assigned, HSE06 gave a value for 7, and was 0.54 eV off on average (8% of the insulator's calculated gap), mostly too low. That missed our marks, but beat predicting no change between like cases. Against 36 measured valence offsets at insulators, HSE06 was 0.73 eV off on average (36% of their size), mostly too low. That missed our marks, but beat predicting no change between like cases. HSE06's isotropic hyperfine couplings were a median of 22% from 9 measured ones. That missed our marks, but beat predicting no change between like cases. On SiO₂ on Si(001) (model 3): The disorder of so small a cell leaves a built-in field of about 0.5 V/nm in the film, in HSE06, which shifts its levels with depth."}, {"for": ["25%: one of the stack's own Si–Si bonds, 1.6 Å into the Si₀.₇₅Ge₀.₂₅ from interface 1, strained Si₀.₇₅Ge₀.₂₅(001) under SiO₂ (at Si89), from the valence edge of Si₀.₇₅Ge₀.₂₅"], "about": "Plane-wave PAW DFT, with waves that fade out about a cutoff of 510 eV and end at 561, the one k-point (¼, ¼, ¼) and 0.01 eV of Gaussian smearing. The meta-GGA r²SCAN and the screened hybrid HSE06 each relaxed all the atoms, at a fixed lattice. Each cell is a periodic stack of 200 to 350 atoms or so, and a charge's images are corrected for in a model of layered dielectrics. Each charge has the lowest form that a search found near that site with the charge kept at the defect. Where a level lies outside the stack's gap, one of its charges is only metastable, and may lie several eV over a form that gives its carrier to the bands. A layer's band edges are calculated apart, in the same functional on a k-mesh, and lined up by the potential at its inner atoms. They are the bulk material's, and lack a thin layer's confinement, though a monolayer's are those of the lone sheet. A crystal's have r²SCAN's shift from spin–orbit coupling, which nothing else has, and a glass's lie in the tails of its bands. Against 10 measured levels of dangling bonds at Si and SiC under SiO₂, HSE06 was 0.58 eV off on average (28% of the gap). That failed our check, as it did no better between like cases than predicting no change. On Si its +1/0 levels were on average 0.31 eV too low (28%), and its 0/−1 levels 0.13 eV too high (12%). On SiC those of a C adatom over a second-layer C, which may not be the measured centre, were 2.01 eV too high (62%). Against 46 measured levels of main-group defects in bulk crystals, placed in the middle of such stacks' channels, HSE06 gave a value for 43, and was 0.13 eV off on average (7% of the gap). That missed our marks, but beat predicting no change between like cases. Against 24 measured levels of transition metals placed likewise, HSE06 was 0.18 eV off on average (13% of the gap). That passed our check. Against 9 measured levels in insulators, which are less surely assigned, HSE06 gave a value for 7, and was 0.54 eV off on average (8% of the insulator's calculated gap), mostly too low. That missed our marks, but beat predicting no change between like cases. Against 36 measured valence offsets at insulators, HSE06 was 0.73 eV off on average (36% of their size), mostly too low. That missed our marks, but beat predicting no change between like cases. HSE06's isotropic hyperfine couplings were a median of 22% from 9 measured ones. That missed our marks, but beat predicting no change between like cases. On SiO₂ on strained Si₀.₇₅Ge₀.₂₅(001): The disorder of so small a cell leaves a built-in field of about 0.5 V/nm in the film, in HSE06, which shifts its levels with depth. The alloy's order has two planes of pure Si and two of half Ge in turn, which a trend with depth will follow. The three planes beside interface 2 have no Ge."}], "members": [{"member": "0%: one of the stack's own Si–Si bonds, 1.6 Å into the Si from interface 1, Si(001) under SiO₂ (at Si89), from the valence edge of Si", "note": "In HSE06 these two charges are never the lowest together.", "HSE06": -0.11, "HISS": 0.01, "TASK": -0.56}, {"member": "25%: one of the stack's own Si–Si bonds, 1.6 Å into the Si₀.₇₅Ge₀.₂₅ from interface 1, strained Si₀.₇₅Ge₀.₂₅(001) under SiO₂ (at Si89), from the valence edge of Si₀.₇₅Ge₀.₂₅", "note": "In HSE06 these two charges are never the lowest together.", "HSE06": -0.3, "HISS": -0.19, "TASK": -0.76, "r²SCAN": -0.55}], "agreement": {"margin": 0.05, "HISS against HSE06": {"on_each_member's_sign": {"agree": 1, "disagree": 0, "too_close_to_tell": 1}, "on_each_pair's_order": {"agree": 1, "disagree": 0}, "mean_difference": 0.115, "mean_absolute_difference_as_percent_of_the_mean_size": 56.1, "mean_absolute_difference_in_changes_between_members_as_percent_of_their_mean_size": 5.3}, "TASK against HSE06": {"on_each_member's_sign": {"agree": 2, "disagree": 0}, "on_each_pair's_order": {"agree": 1, "disagree": 0}, "mean_difference": -0.455, "mean_absolute_difference_as_percent_of_the_mean_size": 222.0, "mean_absolute_difference_in_changes_between_members_as_percent_of_their_mean_size": 5.3}}}, {"quantity": "the level +2/0, in eV over the valence edge that each member names", "methods_and_checks": [{"for": ["0%: one of the stack's own Si–Si bonds, 1.6 Å into the Si from interface 1, Si(001) under SiO₂ (at Si89), from the valence edge of Si"], "about": "Plane-wave PAW DFT, with waves that fade out about a cutoff of 510 eV and end at 561, the one k-point (¼, ¼, ¼) and 0.01 eV of Gaussian smearing. The meta-GGA r²SCAN and the screened hybrid HSE06 each relaxed all the atoms, at a fixed lattice. Each cell is a periodic stack of 200 to 350 atoms or so, and a charge's images are corrected for in a model of layered dielectrics. Each charge has the lowest form that a search found near that site with the charge kept at the defect. Where a level lies outside the stack's gap, one of its charges is only metastable, and may lie several eV over a form that gives its carrier to the bands. A layer's band edges are calculated apart, in the same functional on a k-mesh, and lined up by the potential at its inner atoms. They are the bulk material's, and lack a thin layer's confinement, though a monolayer's are those of the lone sheet. A crystal's have r²SCAN's shift from spin–orbit coupling, which nothing else has, and a glass's lie in the tails of its bands. Against 10 measured levels of dangling bonds at Si and SiC under SiO₂, HSE06 was 0.58 eV off on average (28% of the gap). That failed our check, as it did no better between like cases than predicting no change. On Si its +1/0 levels were on average 0.31 eV too low (28%), and its 0/−1 levels 0.13 eV too high (12%). On SiC those of a C adatom over a second-layer C, which may not be the measured centre, were 2.01 eV too high (62%). Against 46 measured levels of main-group defects in bulk crystals, placed in the middle of such stacks' channels, HSE06 gave a value for 43, and was 0.13 eV off on average (7% of the gap). That missed our marks, but beat predicting no change between like cases. Against 24 measured levels of transition metals placed likewise, HSE06 was 0.18 eV off on average (13% of the gap). That passed our check. Against 9 measured levels in insulators, which are less surely assigned, HSE06 gave a value for 7, and was 0.54 eV off on average (8% of the insulator's calculated gap), mostly too low. That missed our marks, but beat predicting no change between like cases. Against 36 measured valence offsets at insulators, HSE06 was 0.73 eV off on average (36% of their size), mostly too low. That missed our marks, but beat predicting no change between like cases. HSE06's isotropic hyperfine couplings were a median of 22% from 9 measured ones. That missed our marks, but beat predicting no change between like cases. On SiO₂ on Si(001) (model 3): The disorder of so small a cell leaves a built-in field of about 0.5 V/nm in the film, in HSE06, which shifts its levels with depth."}, {"for": ["25%: one of the stack's own Si–Si bonds, 1.6 Å into the Si₀.₇₅Ge₀.₂₅ from interface 1, strained Si₀.₇₅Ge₀.₂₅(001) under SiO₂ (at Si89), from the valence edge of Si₀.₇₅Ge₀.₂₅"], "about": "Plane-wave PAW DFT, with waves that fade out about a cutoff of 510 eV and end at 561, the one k-point (¼, ¼, ¼) and 0.01 eV of Gaussian smearing. The meta-GGA r²SCAN and the screened hybrid HSE06 each relaxed all the atoms, at a fixed lattice. Each cell is a periodic stack of 200 to 350 atoms or so, and a charge's images are corrected for in a model of layered dielectrics. Each charge has the lowest form that a search found near that site with the charge kept at the defect. Where a level lies outside the stack's gap, one of its charges is only metastable, and may lie several eV over a form that gives its carrier to the bands. A layer's band edges are calculated apart, in the same functional on a k-mesh, and lined up by the potential at its inner atoms. They are the bulk material's, and lack a thin layer's confinement, though a monolayer's are those of the lone sheet. A crystal's have r²SCAN's shift from spin–orbit coupling, which nothing else has, and a glass's lie in the tails of its bands. Against 10 measured levels of dangling bonds at Si and SiC under SiO₂, HSE06 was 0.58 eV off on average (28% of the gap). That failed our check, as it did no better between like cases than predicting no change. On Si its +1/0 levels were on average 0.31 eV too low (28%), and its 0/−1 levels 0.13 eV too high (12%). On SiC those of a C adatom over a second-layer C, which may not be the measured centre, were 2.01 eV too high (62%). Against 46 measured levels of main-group defects in bulk crystals, placed in the middle of such stacks' channels, HSE06 gave a value for 43, and was 0.13 eV off on average (7% of the gap). That missed our marks, but beat predicting no change between like cases. Against 24 measured levels of transition metals placed likewise, HSE06 was 0.18 eV off on average (13% of the gap). That passed our check. Against 9 measured levels in insulators, which are less surely assigned, HSE06 gave a value for 7, and was 0.54 eV off on average (8% of the insulator's calculated gap), mostly too low. That missed our marks, but beat predicting no change between like cases. Against 36 measured valence offsets at insulators, HSE06 was 0.73 eV off on average (36% of their size), mostly too low. That missed our marks, but beat predicting no change between like cases. HSE06's isotropic hyperfine couplings were a median of 22% from 9 measured ones. That missed our marks, but beat predicting no change between like cases. On SiO₂ on strained Si₀.₇₅Ge₀.₂₅(001): The disorder of so small a cell leaves a built-in field of about 0.5 V/nm in the film, in HSE06, which shifts its levels with depth. The alloy's order has two planes of pure Si and two of half Ge in turn, which a trend with depth will follow. The three planes beside interface 2 have no Ge."}], "members": [{"member": "0%: one of the stack's own Si–Si bonds, 1.6 Å into the Si from interface 1, Si(001) under SiO₂ (at Si89), from the valence edge of Si", "HSE06": -0.56, "HISS": -0.43, "TASK": -1.08}, {"member": "25%: one of the stack's own Si–Si bonds, 1.6 Å into the Si₀.₇₅Ge₀.₂₅ from interface 1, strained Si₀.₇₅Ge₀.₂₅(001) under SiO₂ (at Si89), from the valence edge of Si₀.₇₅Ge₀.₂₅", "HSE06": -0.71, "HISS": -0.61, "TASK": -1.23, "r²SCAN": -0.93}], "agreement": {"margin": 0.05, "HISS against HSE06": {"on_each_member's_sign": {"agree": 2, "disagree": 0}, "on_each_pair's_order": {"agree": 1, "disagree": 0}, "mean_difference": 0.115, "mean_absolute_difference_as_percent_of_the_mean_size": 18.1, "mean_absolute_difference_in_changes_between_members_as_percent_of_their_mean_size": 20.0}, "TASK against HSE06": {"on_each_member's_sign": {"agree": 2, "disagree": 0}, "on_each_pair's_order": {"agree": 1, "disagree": 0}, "mean_difference": -0.52, "mean_absolute_difference_as_percent_of_the_mean_size": 81.9, "mean_absolute_difference_in_changes_between_members_as_percent_of_their_mean_size": 0.0}}}, {"quantity": "the level +1/0, in eV over the valence edge that each member names", "methods_and_checks": [{"for": ["0%: one of the stack's own Si–Si bonds, 1.6 Å into the Si from interface 1, Si(001) under SiO₂ (at Si89), from the valence edge of Si"], "about": "Plane-wave PAW DFT, with waves that fade out about a cutoff of 510 eV and end at 561, the one k-point (¼, ¼, ¼) and 0.01 eV of Gaussian smearing. The meta-GGA r²SCAN and the screened hybrid HSE06 each relaxed all the atoms, at a fixed lattice. Each cell is a periodic stack of 200 to 350 atoms or so, and a charge's images are corrected for in a model of layered dielectrics. Each charge has the lowest form that a search found near that site with the charge kept at the defect. Where a level lies outside the stack's gap, one of its charges is only metastable, and may lie several eV over a form that gives its carrier to the bands. A layer's band edges are calculated apart, in the same functional on a k-mesh, and lined up by the potential at its inner atoms. They are the bulk material's, and lack a thin layer's confinement, though a monolayer's are those of the lone sheet. A crystal's have r²SCAN's shift from spin–orbit coupling, which nothing else has, and a glass's lie in the tails of its bands. Against 10 measured levels of dangling bonds at Si and SiC under SiO₂, HSE06 was 0.58 eV off on average (28% of the gap). That failed our check, as it did no better between like cases than predicting no change. On Si its +1/0 levels were on average 0.31 eV too low (28%), and its 0/−1 levels 0.13 eV too high (12%). On SiC those of a C adatom over a second-layer C, which may not be the measured centre, were 2.01 eV too high (62%). Against 46 measured levels of main-group defects in bulk crystals, placed in the middle of such stacks' channels, HSE06 gave a value for 43, and was 0.13 eV off on average (7% of the gap). That missed our marks, but beat predicting no change between like cases. Against 24 measured levels of transition metals placed likewise, HSE06 was 0.18 eV off on average (13% of the gap). That passed our check. Against 9 measured levels in insulators, which are less surely assigned, HSE06 gave a value for 7, and was 0.54 eV off on average (8% of the insulator's calculated gap), mostly too low. That missed our marks, but beat predicting no change between like cases. Against 36 measured valence offsets at insulators, HSE06 was 0.73 eV off on average (36% of their size), mostly too low. That missed our marks, but beat predicting no change between like cases. HSE06's isotropic hyperfine couplings were a median of 22% from 9 measured ones. That missed our marks, but beat predicting no change between like cases. On SiO₂ on Si(001) (model 3): The disorder of so small a cell leaves a built-in field of about 0.5 V/nm in the film, in HSE06, which shifts its levels with depth."}, {"for": ["25%: one of the stack's own Si–Si bonds, 1.6 Å into the Si₀.₇₅Ge₀.₂₅ from interface 1, strained Si₀.₇₅Ge₀.₂₅(001) under SiO₂ (at Si89), from the valence edge of Si₀.₇₅Ge₀.₂₅"], "about": "Plane-wave PAW DFT, with waves that fade out about a cutoff of 510 eV and end at 561, the one k-point (¼, ¼, ¼) and 0.01 eV of Gaussian smearing. The meta-GGA r²SCAN and the screened hybrid HSE06 each relaxed all the atoms, at a fixed lattice. Each cell is a periodic stack of 200 to 350 atoms or so, and a charge's images are corrected for in a model of layered dielectrics. Each charge has the lowest form that a search found near that site with the charge kept at the defect. Where a level lies outside the stack's gap, one of its charges is only metastable, and may lie several eV over a form that gives its carrier to the bands. A layer's band edges are calculated apart, in the same functional on a k-mesh, and lined up by the potential at its inner atoms. They are the bulk material's, and lack a thin layer's confinement, though a monolayer's are those of the lone sheet. A crystal's have r²SCAN's shift from spin–orbit coupling, which nothing else has, and a glass's lie in the tails of its bands. Against 10 measured levels of dangling bonds at Si and SiC under SiO₂, HSE06 was 0.58 eV off on average (28% of the gap). That failed our check, as it did no better between like cases than predicting no change. On Si its +1/0 levels were on average 0.31 eV too low (28%), and its 0/−1 levels 0.13 eV too high (12%). On SiC those of a C adatom over a second-layer C, which may not be the measured centre, were 2.01 eV too high (62%). Against 46 measured levels of main-group defects in bulk crystals, placed in the middle of such stacks' channels, HSE06 gave a value for 43, and was 0.13 eV off on average (7% of the gap). That missed our marks, but beat predicting no change between like cases. Against 24 measured levels of transition metals placed likewise, HSE06 was 0.18 eV off on average (13% of the gap). That passed our check. Against 9 measured levels in insulators, which are less surely assigned, HSE06 gave a value for 7, and was 0.54 eV off on average (8% of the insulator's calculated gap), mostly too low. That missed our marks, but beat predicting no change between like cases. Against 36 measured valence offsets at insulators, HSE06 was 0.73 eV off on average (36% of their size), mostly too low. That missed our marks, but beat predicting no change between like cases. HSE06's isotropic hyperfine couplings were a median of 22% from 9 measured ones. That missed our marks, but beat predicting no change between like cases. On SiO₂ on strained Si₀.₇₅Ge₀.₂₅(001): The disorder of so small a cell leaves a built-in field of about 0.5 V/nm in the film, in HSE06, which shifts its levels with depth. The alloy's order has two planes of pure Si and two of half Ge in turn, which a trend with depth will follow. The three planes beside interface 2 have no Ge."}, {"for": ["50%: one of the stack's own Si–Si bonds, 1.6 Å into the Si₀.₅Ge₀.₅ from interface 1, strained Si₀.₅Ge₀.₅(001) under SiO₂ (at Si89), from the valence edge of Si₀.₅Ge₀.₅"], "about": "Plane-wave PAW DFT, with waves that fade out about a cutoff of 510 eV and end at 561, the one k-point (¼, ¼, ¼) and 0.01 eV of Gaussian smearing. The meta-GGA r²SCAN and the screened hybrid HSE06 each relaxed all the atoms, at a fixed lattice. Each cell is a periodic stack of 200 to 350 atoms or so, and a charge's images are corrected for in a model of layered dielectrics. Each charge has the lowest form that a search found near that site with the charge kept at the defect. Where a level lies outside the stack's gap, one of its charges is only metastable, and may lie several eV over a form that gives its carrier to the bands. A layer's band edges are calculated apart, in the same functional on a k-mesh, and lined up by the potential at its inner atoms. They are the bulk material's, and lack a thin layer's confinement, though a monolayer's are those of the lone sheet. A crystal's have r²SCAN's shift from spin–orbit coupling, which nothing else has, and a glass's lie in the tails of its bands. Against 10 measured levels of dangling bonds at Si and SiC under SiO₂, HSE06 was 0.58 eV off on average (28% of the gap). That failed our check, as it did no better between like cases than predicting no change. On Si its +1/0 levels were on average 0.31 eV too low (28%), and its 0/−1 levels 0.13 eV too high (12%). On SiC those of a C adatom over a second-layer C, which may not be the measured centre, were 2.01 eV too high (62%). Against 46 measured levels of main-group defects in bulk crystals, placed in the middle of such stacks' channels, HSE06 gave a value for 43, and was 0.13 eV off on average (7% of the gap). That missed our marks, but beat predicting no change between like cases. Against 24 measured levels of transition metals placed likewise, HSE06 was 0.18 eV off on average (13% of the gap). That passed our check. Against 9 measured levels in insulators, which are less surely assigned, HSE06 gave a value for 7, and was 0.54 eV off on average (8% of the insulator's calculated gap), mostly too low. That missed our marks, but beat predicting no change between like cases. Against 36 measured valence offsets at insulators, HSE06 was 0.73 eV off on average (36% of their size), mostly too low. That missed our marks, but beat predicting no change between like cases. HSE06's isotropic hyperfine couplings were a median of 22% from 9 measured ones. That missed our marks, but beat predicting no change between like cases. On SiO₂ on strained Si₀.₅Ge₀.₅(001): The disorder of so small a cell leaves a built-in field of about 0.5 V/nm in the film, in HSE06, which shifts its levels with depth."}], "members": [{"member": "0%: one of the stack's own Si–Si bonds, 1.6 Å into the Si from interface 1, Si(001) under SiO₂ (at Si89), from the valence edge of Si", "note": "In HSE06 these two charges are never the lowest together.", "HSE06": -1.0, "HISS": -0.88, "TASK": -1.6, "r²SCAN": -1.22}, {"member": "25%: one of the stack's own Si–Si bonds, 1.6 Å into the Si₀.₇₅Ge₀.₂₅ from interface 1, strained Si₀.₇₅Ge₀.₂₅(001) under SiO₂ (at Si89), from the valence edge of Si₀.₇₅Ge₀.₂₅", "note": "In HSE06 these two charges are never the lowest together.", "HSE06": -1.12, "HISS": -1.02, "TASK": -1.71, "r²SCAN": -1.32}, {"member": "50%: one of the stack's own Si–Si bonds, 1.6 Å into the Si₀.₅Ge₀.₅ from interface 1, strained Si₀.₅Ge₀.₅(001) under SiO₂ (at Si89), from the valence edge of Si₀.₅Ge₀.₅", "HSE06": -1.39, "HISS": -1.3, "TASK": -1.94, "r²SCAN": -1.56}], "agreement": {"margin": 0.05, "HISS against HSE06": {"on_each_member's_sign": {"agree": 3, "disagree": 0}, "on_each_pair's_order": {"agree": 3, "disagree": 0}, "mean_difference": 0.103, "mean_absolute_difference_as_percent_of_the_mean_size": 8.8, "mean_absolute_difference_in_changes_between_members_as_percent_of_their_mean_size": 7.7}, "TASK against HSE06": {"on_each_member's_sign": {"agree": 3, "disagree": 0}, "on_each_pair's_order": {"agree": 3, "disagree": 0}, "mean_difference": -0.58, "mean_absolute_difference_as_percent_of_the_mean_size": 49.6, "mean_absolute_difference_in_changes_between_members_as_percent_of_their_mean_size": 12.8}, "r²SCAN against HSE06": {"on_each_member's_sign": {"agree": 3, "disagree": 0}, "on_each_pair's_order": {"agree": 3, "disagree": 0}, "mean_difference": -0.197, "mean_absolute_difference_as_percent_of_the_mean_size": 16.8, "mean_absolute_difference_in_changes_between_members_as_percent_of_their_mean_size": 12.8}}}, {"quantity": "the formation energy of charge +2, in eV, with atoms exchanged with their elements and the Fermi level at the valence edge that each member names", "methods_and_checks": [{"for": ["0%: one of the stack's own Si–Si bonds, 1.6 Å into the Si from interface 1, Si(001) under SiO₂ (at Si89), from the valence edge of Si"], "about": "Plane-wave PAW DFT, with waves that fade out about a cutoff of 510 eV and end at 561, the one k-point (¼, ¼, ¼) and 0.01 eV of Gaussian smearing. The meta-GGA r²SCAN and the screened hybrid HSE06 each relaxed all the atoms, at a fixed lattice. Each cell is a periodic stack of 200 to 350 atoms or so, and a charge's images are corrected for in a model of layered dielectrics. Each charge has the lowest form that a search found near that site with the charge kept at the defect. Where a level lies outside the stack's gap, one of its charges is only metastable, and may lie several eV over a form that gives its carrier to the bands. A layer's band edges are calculated apart, in the same functional on a k-mesh, and lined up by the potential at its inner atoms. They are the bulk material's, and lack a thin layer's confinement, though a monolayer's are those of the lone sheet. A crystal's have r²SCAN's shift from spin–orbit coupling, which nothing else has, and a glass's lie in the tails of its bands. Against 10 measured levels of dangling bonds at Si and SiC under SiO₂, HSE06 was 0.58 eV off on average (28% of the gap). That failed our check, as it did no better between like cases than predicting no change. On Si its +1/0 levels were on average 0.31 eV too low (28%), and its 0/−1 levels 0.13 eV too high (12%). On SiC those of a C adatom over a second-layer C, which may not be the measured centre, were 2.01 eV too high (62%). Against 46 measured levels of main-group defects in bulk crystals, placed in the middle of such stacks' channels, HSE06 gave a value for 43, and was 0.13 eV off on average (7% of the gap). That missed our marks, but beat predicting no change between like cases. Against 24 measured levels of transition metals placed likewise, HSE06 was 0.18 eV off on average (13% of the gap). That passed our check. Against 9 measured levels in insulators, which are less surely assigned, HSE06 gave a value for 7, and was 0.54 eV off on average (8% of the insulator's calculated gap), mostly too low. That missed our marks, but beat predicting no change between like cases. Against 36 measured valence offsets at insulators, HSE06 was 0.73 eV off on average (36% of their size), mostly too low. That missed our marks, but beat predicting no change between like cases. HSE06's isotropic hyperfine couplings were a median of 22% from 9 measured ones. That missed our marks, but beat predicting no change between like cases. On SiO₂ on Si(001) (model 3): The disorder of so small a cell leaves a built-in field of about 0.5 V/nm in the film, in HSE06, which shifts its levels with depth."}, {"for": ["25%: one of the stack's own Si–Si bonds, 1.6 Å into the Si₀.₇₅Ge₀.₂₅ from interface 1, strained Si₀.₇₅Ge₀.₂₅(001) under SiO₂ (at Si89), from the valence edge of Si₀.₇₅Ge₀.₂₅"], "about": "Plane-wave PAW DFT, with waves that fade out about a cutoff of 510 eV and end at 561, the one k-point (¼, ¼, ¼) and 0.01 eV of Gaussian smearing. The meta-GGA r²SCAN and the screened hybrid HSE06 each relaxed all the atoms, at a fixed lattice. Each cell is a periodic stack of 200 to 350 atoms or so, and a charge's images are corrected for in a model of layered dielectrics. Each charge has the lowest form that a search found near that site with the charge kept at the defect. Where a level lies outside the stack's gap, one of its charges is only metastable, and may lie several eV over a form that gives its carrier to the bands. A layer's band edges are calculated apart, in the same functional on a k-mesh, and lined up by the potential at its inner atoms. They are the bulk material's, and lack a thin layer's confinement, though a monolayer's are those of the lone sheet. A crystal's have r²SCAN's shift from spin–orbit coupling, which nothing else has, and a glass's lie in the tails of its bands. Against 10 measured levels of dangling bonds at Si and SiC under SiO₂, HSE06 was 0.58 eV off on average (28% of the gap). That failed our check, as it did no better between like cases than predicting no change. On Si its +1/0 levels were on average 0.31 eV too low (28%), and its 0/−1 levels 0.13 eV too high (12%). On SiC those of a C adatom over a second-layer C, which may not be the measured centre, were 2.01 eV too high (62%). Against 46 measured levels of main-group defects in bulk crystals, placed in the middle of such stacks' channels, HSE06 gave a value for 43, and was 0.13 eV off on average (7% of the gap). That missed our marks, but beat predicting no change between like cases. Against 24 measured levels of transition metals placed likewise, HSE06 was 0.18 eV off on average (13% of the gap). That passed our check. Against 9 measured levels in insulators, which are less surely assigned, HSE06 gave a value for 7, and was 0.54 eV off on average (8% of the insulator's calculated gap), mostly too low. That missed our marks, but beat predicting no change between like cases. Against 36 measured valence offsets at insulators, HSE06 was 0.73 eV off on average (36% of their size), mostly too low. That missed our marks, but beat predicting no change between like cases. HSE06's isotropic hyperfine couplings were a median of 22% from 9 measured ones. That missed our marks, but beat predicting no change between like cases. On SiO₂ on strained Si₀.₇₅Ge₀.₂₅(001): The disorder of so small a cell leaves a built-in field of about 0.5 V/nm in the film, in HSE06, which shifts its levels with depth. The alloy's order has two planes of pure Si and two of half Ge in turn, which a trend with depth will follow. The three planes beside interface 2 have no Ge."}], "members": [{"member": "0%: one of the stack's own Si–Si bonds, 1.6 Å into the Si from interface 1, Si(001) under SiO₂ (at Si89), from the valence edge of Si", "HSE06": 1.11, "HISS": 0.87}, {"member": "25%: one of the stack's own Si–Si bonds, 1.6 Å into the Si₀.₇₅Ge₀.₂₅ from interface 1, strained Si₀.₇₅Ge₀.₂₅(001) under SiO₂ (at Si89), from the valence edge of Si₀.₇₅Ge₀.₂₅", "HSE06": 1.42, "HISS": 1.22, "r²SCAN": 1.87}], "agreement": {"margin": 0.05, "all methods": {"on_each_member's_sign": {"agree": 2, "disagree": 0}, "on_each_pair's_order": {"agree": 1, "disagree": 0}}, "HISS against HSE06": {"on_each_member's_sign": {"agree": 2, "disagree": 0}, "on_each_pair's_order": {"agree": 1, "disagree": 0}, "mean_difference": -0.22, "mean_absolute_difference_as_percent_of_the_mean_size": 17.4, "mean_absolute_difference_in_changes_between_members_as_percent_of_their_mean_size": 12.9}}}, {"quantity": "the formation energy of charge +1, in eV, with atoms exchanged with their elements and the Fermi level at the valence edge that each member names", "methods_and_checks": [{"for": ["0%: one of the stack's own Si–Si bonds, 1.6 Å into the Si from interface 1, Si(001) under SiO₂ (at Si89), from the valence edge of Si"], "about": "Plane-wave PAW DFT, with waves that fade out about a cutoff of 510 eV and end at 561, the one k-point (¼, ¼, ¼) and 0.01 eV of Gaussian smearing. The meta-GGA r²SCAN and the screened hybrid HSE06 each relaxed all the atoms, at a fixed lattice. Each cell is a periodic stack of 200 to 350 atoms or so, and a charge's images are corrected for in a model of layered dielectrics. Each charge has the lowest form that a search found near that site with the charge kept at the defect. Where a level lies outside the stack's gap, one of its charges is only metastable, and may lie several eV over a form that gives its carrier to the bands. A layer's band edges are calculated apart, in the same functional on a k-mesh, and lined up by the potential at its inner atoms. They are the bulk material's, and lack a thin layer's confinement, though a monolayer's are those of the lone sheet. A crystal's have r²SCAN's shift from spin–orbit coupling, which nothing else has, and a glass's lie in the tails of its bands. Against 10 measured levels of dangling bonds at Si and SiC under SiO₂, HSE06 was 0.58 eV off on average (28% of the gap). That failed our check, as it did no better between like cases than predicting no change. On Si its +1/0 levels were on average 0.31 eV too low (28%), and its 0/−1 levels 0.13 eV too high (12%). On SiC those of a C adatom over a second-layer C, which may not be the measured centre, were 2.01 eV too high (62%). Against 46 measured levels of main-group defects in bulk crystals, placed in the middle of such stacks' channels, HSE06 gave a value for 43, and was 0.13 eV off on average (7% of the gap). That missed our marks, but beat predicting no change between like cases. Against 24 measured levels of transition metals placed likewise, HSE06 was 0.18 eV off on average (13% of the gap). That passed our check. Against 9 measured levels in insulators, which are less surely assigned, HSE06 gave a value for 7, and was 0.54 eV off on average (8% of the insulator's calculated gap), mostly too low. That missed our marks, but beat predicting no change between like cases. Against 36 measured valence offsets at insulators, HSE06 was 0.73 eV off on average (36% of their size), mostly too low. That missed our marks, but beat predicting no change between like cases. HSE06's isotropic hyperfine couplings were a median of 22% from 9 measured ones. That missed our marks, but beat predicting no change between like cases. On SiO₂ on Si(001) (model 3): The disorder of so small a cell leaves a built-in field of about 0.5 V/nm in the film, in HSE06, which shifts its levels with depth."}, {"for": ["25%: one of the stack's own Si–Si bonds, 1.6 Å into the Si₀.₇₅Ge₀.₂₅ from interface 1, strained Si₀.₇₅Ge₀.₂₅(001) under SiO₂ (at Si89), from the valence edge of Si₀.₇₅Ge₀.₂₅"], "about": "Plane-wave PAW DFT, with waves that fade out about a cutoff of 510 eV and end at 561, the one k-point (¼, ¼, ¼) and 0.01 eV of Gaussian smearing. The meta-GGA r²SCAN and the screened hybrid HSE06 each relaxed all the atoms, at a fixed lattice. Each cell is a periodic stack of 200 to 350 atoms or so, and a charge's images are corrected for in a model of layered dielectrics. Each charge has the lowest form that a search found near that site with the charge kept at the defect. Where a level lies outside the stack's gap, one of its charges is only metastable, and may lie several eV over a form that gives its carrier to the bands. A layer's band edges are calculated apart, in the same functional on a k-mesh, and lined up by the potential at its inner atoms. They are the bulk material's, and lack a thin layer's confinement, though a monolayer's are those of the lone sheet. A crystal's have r²SCAN's shift from spin–orbit coupling, which nothing else has, and a glass's lie in the tails of its bands. Against 10 measured levels of dangling bonds at Si and SiC under SiO₂, HSE06 was 0.58 eV off on average (28% of the gap). That failed our check, as it did no better between like cases than predicting no change. On Si its +1/0 levels were on average 0.31 eV too low (28%), and its 0/−1 levels 0.13 eV too high (12%). On SiC those of a C adatom over a second-layer C, which may not be the measured centre, were 2.01 eV too high (62%). Against 46 measured levels of main-group defects in bulk crystals, placed in the middle of such stacks' channels, HSE06 gave a value for 43, and was 0.13 eV off on average (7% of the gap). That missed our marks, but beat predicting no change between like cases. Against 24 measured levels of transition metals placed likewise, HSE06 was 0.18 eV off on average (13% of the gap). That passed our check. Against 9 measured levels in insulators, which are less surely assigned, HSE06 gave a value for 7, and was 0.54 eV off on average (8% of the insulator's calculated gap), mostly too low. That missed our marks, but beat predicting no change between like cases. Against 36 measured valence offsets at insulators, HSE06 was 0.73 eV off on average (36% of their size), mostly too low. That missed our marks, but beat predicting no change between like cases. HSE06's isotropic hyperfine couplings were a median of 22% from 9 measured ones. That missed our marks, but beat predicting no change between like cases. On SiO₂ on strained Si₀.₇₅Ge₀.₂₅(001): The disorder of so small a cell leaves a built-in field of about 0.5 V/nm in the film, in HSE06, which shifts its levels with depth. The alloy's order has two planes of pure Si and two of half Ge in turn, which a trend with depth will follow. The three planes beside interface 2 have no Ge."}, {"for": ["50%: one of the stack's own Si–Si bonds, 1.6 Å into the Si₀.₅Ge₀.₅ from interface 1, strained Si₀.₅Ge₀.₅(001) under SiO₂ (at Si89), from the valence edge of Si₀.₅Ge₀.₅"], "about": "Plane-wave PAW DFT, with waves that fade out about a cutoff of 510 eV and end at 561, the one k-point (¼, ¼, ¼) and 0.01 eV of Gaussian smearing. The meta-GGA r²SCAN and the screened hybrid HSE06 each relaxed all the atoms, at a fixed lattice. Each cell is a periodic stack of 200 to 350 atoms or so, and a charge's images are corrected for in a model of layered dielectrics. Each charge has the lowest form that a search found near that site with the charge kept at the defect. Where a level lies outside the stack's gap, one of its charges is only metastable, and may lie several eV over a form that gives its carrier to the bands. A layer's band edges are calculated apart, in the same functional on a k-mesh, and lined up by the potential at its inner atoms. They are the bulk material's, and lack a thin layer's confinement, though a monolayer's are those of the lone sheet. A crystal's have r²SCAN's shift from spin–orbit coupling, which nothing else has, and a glass's lie in the tails of its bands. Against 10 measured levels of dangling bonds at Si and SiC under SiO₂, HSE06 was 0.58 eV off on average (28% of the gap). That failed our check, as it did no better between like cases than predicting no change. On Si its +1/0 levels were on average 0.31 eV too low (28%), and its 0/−1 levels 0.13 eV too high (12%). On SiC those of a C adatom over a second-layer C, which may not be the measured centre, were 2.01 eV too high (62%). Against 46 measured levels of main-group defects in bulk crystals, placed in the middle of such stacks' channels, HSE06 gave a value for 43, and was 0.13 eV off on average (7% of the gap). That missed our marks, but beat predicting no change between like cases. Against 24 measured levels of transition metals placed likewise, HSE06 was 0.18 eV off on average (13% of the gap). That passed our check. Against 9 measured levels in insulators, which are less surely assigned, HSE06 gave a value for 7, and was 0.54 eV off on average (8% of the insulator's calculated gap), mostly too low. That missed our marks, but beat predicting no change between like cases. Against 36 measured valence offsets at insulators, HSE06 was 0.73 eV off on average (36% of their size), mostly too low. That missed our marks, but beat predicting no change between like cases. HSE06's isotropic hyperfine couplings were a median of 22% from 9 measured ones. That missed our marks, but beat predicting no change between like cases. On SiO₂ on strained Si₀.₅Ge₀.₅(001): The disorder of so small a cell leaves a built-in field of about 0.5 V/nm in the film, in HSE06, which shifts its levels with depth."}], "members": [{"member": "0%: one of the stack's own Si–Si bonds, 1.6 Å into the Si from interface 1, Si(001) under SiO₂ (at Si89), from the valence edge of Si", "HSE06": 1.0, "HISS": 0.88, "r²SCAN": 1.22}, {"member": "25%: one of the stack's own Si–Si bonds, 1.6 Å into the Si₀.₇₅Ge₀.₂₅ from interface 1, strained Si₀.₇₅Ge₀.₂₅(001) under SiO₂ (at Si89), from the valence edge of Si₀.₇₅Ge₀.₂₅", "HSE06": 1.12, "HISS": 1.02, "r²SCAN": 1.32}, {"member": "50%: one of the stack's own Si–Si bonds, 1.6 Å into the Si₀.₅Ge₀.₅ from interface 1, strained Si₀.₅Ge₀.₅(001) under SiO₂ (at Si89), from the valence edge of Si₀.₅Ge₀.₅", "HSE06": 1.39, "HISS": 1.3, "r²SCAN": 1.56}], "agreement": {"margin": 0.05, "all methods": {"on_each_member's_sign": {"agree": 3, "disagree": 0}, "on_each_pair's_order": {"agree": 3, "disagree": 0}}, "HISS against HSE06": {"on_each_member's_sign": {"agree": 3, "disagree": 0}, "on_each_pair's_order": {"agree": 3, "disagree": 0}, "mean_difference": -0.103, "mean_absolute_difference_as_percent_of_the_mean_size": 8.8, "mean_absolute_difference_in_changes_between_members_as_percent_of_their_mean_size": 7.7}, "r²SCAN against HSE06": {"on_each_member's_sign": {"agree": 3, "disagree": 0}, "on_each_pair's_order": {"agree": 3, "disagree": 0}, "mean_difference": 0.197, "mean_absolute_difference_as_percent_of_the_mean_size": 16.8, "mean_absolute_difference_in_changes_between_members_as_percent_of_their_mean_size": 12.8}}}]}